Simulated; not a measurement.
{"formula": "Li2In2GeSe6", "space_group": "Cc", "property": "the gap in a hybrid whose exact exchange follows the crystal's screening at every distance", "method": {"name": "a range-separated dielectric-dependent hybrid, starting from the crystal as relaxed in r²SCAN+rVV10", "program": "dft", "run_in": "DD-RSH-CAM with spin–orbit coupling", "in_general": "DD-RSH-CAM (Chen et al., 2018, Phys. Rev. Materials 2, 073803) has full exact exchange at short range, and at long range a share 1/ε∞, by r²SCAN. Elements beyond Ni bring spin–orbit coupling, except beside some lanthanides. Zero-point motion is omitted. On 37 semiconductors without O or Cu, at measured cells, its mean error was 0.16 eV, and plain HSE06's 0.22. Many oxides' gaps are 0.5 to 1 eV too wide. The DFT code gives the permittivity, the screening and the levels. Our own scripts fit the range, and find the band edges, taking levels between the k-mesh's points from a like hybrid of shorter range."}, "values": {"band_gap_by_DD-RSH-CAM_in_eV": 2.6, "excess_of_the_least_direct_gap_over_the_band_gap_by_DD-RSH-CAM_in_eV": 0, "electronic_permittivity_by_r²SCAN": 5.89, "inverse_range_of_the_screening_in_Å⁻¹": 1.16}, "structure": {"cell": {"a": 12.762, "b": 7.449, "c": 12.694, "beta": 110.04}, "sites": [["Li", "4a", 0, 0.1005, 0], ["Li", "4a", 0.211, 0.2947, 0.6676], ["In", "4a", 0.0234, 0.4068, 0.3142], ["In", "4a", 0.3458, 0.0702, 0.0102], ["Ge", "4a", 0.275, 0.2336, 0.2517], ["Se", "4a", 0.0182, 0.2549, 0.4971], ["Se", "4a", 0.1965, 0.2623, 0.0577], ["Se", "4a", 0.2031, 0.9775, 0.3061], ["Se", "4a", 0.2299, 0.4859, 0.3371], ["Se", "4a", 0.3972, 0.2301, 0.6235], ["Se", "4a", 0.4684, 0.2491, 0.3031]], "relaxed_in": "r²SCAN+rVV10", "starting_structure": "a measured one from the Crystallography Open Database"}, "notes_on_the_results": {"notes": ["The DFT code calculated the crystal as relaxed in r²SCAN+rVV10, with no atom moved, and made its orbitals self-consistent in the dielectric-dependent hybrid DD-RSH-CAM. Here its share of exact exchange falls from 100% at short range to 17.0% at long range, and the rest is PBE's. The share is half way down when two electrons are 0.41 Å apart.", "The share at long range is the inverse of the electronic permittivity, which by perturbation theory in r²SCAN is 5.89, the mean of the principal values 5.45, 5.93 and 6.28.", "The inverse range, μ = 1.16 Å⁻¹, is fitted to the screening, as calculated at 1260 wavevectors in the random-phase approximation on r²SCAN's bands.", "Band gap in DD-RSH-CAM, with spin–orbit coupling: 2.60 eV, direct, at Γ. Without the coupling the band gap is 2.68 eV. The change that the coupling makes was found on a coarser k-mesh."]}, "run_times": {"this_calculation": ["r²SCAN DFPT permittivity and Born charges with their ground state (22 atoms, 30 k-points, 75-point k-mesh for the density and further k-points of its own for the field's response): 4.3 min on 16 vCPUs (Intel Xeon).", "RPA@r²SCAN dielectric matrix at one q-point with its ground state (22 atoms, 3 k-points, 2,365 empty bands, 100 eV screening cutoff): 3.2 min on 16 vCPUs (Intel Xeon).", "DD-RSH-CAM single point (22 atoms, 18 k-points): 82 s on 32 vCPUs (AMD EPYC).", "DD-RSH-CAM single point (22 atoms, 9 k-points): 2.2 min on 16 vCPUs (Intel Xeon).", "DD-RSH-CAM's screened stand-in single point with band energies (22 atoms, 18 k-points, bands at 4 k-points): 2.1 min on 32 vCPUs (AMD EPYC).", "DD-RSH-CAM's screened stand-in single point with band energies (22 atoms, 9 k-points, bands at 5 k-points): 6.2 min on 16 vCPUs (Intel Xeon).", "r²SCAN+SOC single point with band energies (22 atoms, 15 k-points, with a search for the band edges over many further k-points): 41 s on 16 vCPUs (Intel Xeon).", "DD-RSH-CAM+SOC single point (22 atoms, 9 k-points): 16 min on 32 vCPUs (AMD EPYC).", "DD-RSH-CAM's screened stand-in+SOC single point with band energies (22 atoms, 9 k-points, bands at 1 k-point): 13 min on 32 vCPUs (AMD EPYC).", "Together these used 22 vCPU-hours."]}}